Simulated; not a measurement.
{"formula": "TiRh2Cu", "space_group": "Pmmn", "property": "electric field gradients and quadrupole couplings", "method": {"name": "r²SCAN", "program": "dft", "known_error": "In our tests on 74 crystals, 83 quadrupole couplings of various elements lay typically 10% from the measured ones, and within 25% four times in five, though small ones can be far off."}, "notes": ["The gradients are for atoms at rest. Vzz is the tensor's principal value of largest size. A coupling is the size of eQVzz/h, for the isotope's tabulated quadrupole moment Q (Stone, IAEA, INDC(NDS)-0833, 2021)."], "caution": "Some of these results are doubtful; see the notes after them.", "structure": {"origin_choice": 2, "cell": {"a": 4.262, "b": 5.912, "c": 4.302}, "sites": [["Ti", "2a", 0.25, 0.25, 0.2222], ["Rh", "4e", 0.25, 0.0004, 0.7275], ["Cu", "2b", 0.25, 0.75, 0.2234]], "relaxed_in": "r²SCAN", "starting_structure": "a calculated one from the Alexandria database"}, "values": {"sites": {"Ti": {"Vzz_1e21_V_per_m2": -0.01}, "Rh": {"Vzz_1e21_V_per_m2": -1.73, "asymmetry": 0.83}, "Cu": {"Vzz_1e21_V_per_m2": 0.1, "asymmetry": 0.19, "Vzz_axis": "along c", "isotope": "63Cu", "quadrupole_coupling_size_MHz": 0.507, "highest_NQR_line_MHz": 0.255}}}, "ground_state": {"method": "r²SCAN", "program": "dft", "energy_above_hull_meV_per_atom": 23, "magnetic_order": "none"}, "notes_on_the_results": {"notes": ["By Löwdin's projections, Cu's d orbitals hold 9.72 electrons, and dxy + dx²−y² − (dxz + dyz)/2 − dz² is 0.00, with z along the axis of Vzz. These counts move charge from anions to cations, so they compare only between sites with like neighbours, and to about 0.03 electron. A positive imbalance makes Vzz more positive, but uneven p orbitals, which aren't counted, often outweigh it.", "At Ti and Rh, a coarser mesh of k-points may change the gradient by up to a quarter, or by 0.04 × 10²¹ V/m² where it is small.", "At Ti the asymmetry comes out as 0.49, and 49Ti's coupling and highest NQR line as 0.08 and 0.017 MHz. Only Vzz is given as a value, and it shows only that the gradient is near zero, since in a metal so small a one may be mostly the k-mesh's noise.", "Where the asymmetry is near 1, Vzz's sign and axis say little.", "The remaining notes are on the crystal's structure and ground state.", "Another structure of this formula, one from Alexandria in space group P4/mmm, lies 13 meV per atom below the crystal."]}, "run_times": {"this_property": ["r²SCAN single point with electric field gradients, 2 runs (8 atoms): 16 s (1,694 k-points) and 21 s (3,640 k-points) on 16 vCPUs (AMD EPYC).", "r²SCAN single point (8 atoms, 768 k-points): 49 s on 4 vCPUs (Intel Xeon).", "Together these used 13 vCPU-minutes."]}}